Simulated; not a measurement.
{"formula": "Ca3N2", "space_group": "C2/m", "property": "relaxed structure and formation energy", "method": {"name": "r²SCAN", "program": "dft", "known_error": "On compounds other than oxides and halides in our tests, it missed measured formation enthalpies by 0.06 eV per atom and volumes by 1.6% on average. Its competing phases and elements may have used one too. Put on one zero, their energies agreed within 0.13 meV per atom in nine of ten, but about one magnetic run in fifty ended in another state."}, "notes": ["A learned potential took the relaxation's first steps, and DFT finished it. No distortion of lower symmetry was looked for, except any that an order of spins or orbitals brings, so the crystal may be unstable against one.", "The hull is built from a list of measured and predicted phases of these elements, in the same method. Most of those were relaxed by a learned potential and then loosely by DFT, which in a few left the potential's cell as it was.", "A label such as Ca1 counts that element's sites, in the structure's order.", "The formation energy is relative to fcc Ca and N₂ molecules.", "A real form can lie above another if it is made at high pressure or temperature. DFT can also misrank two forms, as r²SCAN puts rutile above anatase, and hcp Co above bcc.", "The gap in r²SCAN is typically 20 to 30% too narrow, by our tests."], "values": {"formation_energy_eV_per_atom": -0.914, "energy_above_hull_meV_per_atom": 39, "cohesive_energy_eV_per_atom": 4.08, "band_gap_eV": 1.92, "gap_is_direct": false, "least_direct_gap_eV": 1.99, "density_g_per_cm3": 2.88, "volume_Å3_per_atom": 17.12, "magnetic_order": "none", "dimensions_of_bonding": 3, "is_polar": false, "nearest_neighbours_Å": {"Ca–N": 2.32}, "neighbours": {"Ca1": "6 N (4 at 2.67 and 2 at 2.76 Å) [CaN₆ octahedron]", "Ca2 and Ca3": "4 N at 2.36 to 2.66 Å [CaN₄, with angles of 85 to 127°]", "Ca4": "4 N (1 at 2.32, 2 at 2.42 and 1 at 2.48 Å) [CaN₄ tetrahedron, angles 103 to 122°]", "Ca5": "5 N (1 at 2.34, 2 at 2.56 and 2 at 2.69 Å) [CaN₅ square pyramid]", "N1 and N2": "7 Ca at 2.38 to 2.76 Å", "N3": "6 Ca (4 at 2.32 to 2.36 and 2 at 2.67 Å)"}, "shortest_distances_of_other_pairs_Å": {"Ca–Ca": 2.94}, "lowest_mixture_of_other_formulas": [{"formula": "Ca8N5", "space_group": "F-43m", "share_of_atoms": 0.867, "formation_energy_eV_per_atom": -0.895, "structure_is_from": "Alexandria"}, {"formula": "CaN", "space_group": "C2/m", "share_of_atoms": 0.133, "formation_energy_eV_per_atom": -0.856, "structure_is_by_analogy": true}], "energy_above_that_mixture_meV_per_atom": -24}, "measured": ["Measured on Ca3N2 (α, anti-bixbyite, Ia-3): band gap 1.55 eV.", "Measured on Ca3N2 (γ): density 2.63 g/cm³ (X-ray).", "Measured on Ca3N2 (cubic, Ia-3): density 2.54 g/cm³.", "Measured on Ca3N2 (Ia-3): density 2.63 g/cm³ (given as specific gravity).", "Measured on Ca3N2 (Ia-3): formation enthalpy -0.893 eV/atom (298 K, Barin thermochemical tables).", "Measured on Ca3N2 (hexagonal): formation enthalpy -432 kJ/mol.", "Measured on Ca3N2 (Ia-3): formation enthalpy -439.3 kJ/mol (single crystal, 298 K)."], "structure": {"cell": {"a": 14.872, "b": 3.777, "c": 9.299, "beta": 100.51}, "sites": [["Ca", "2a", 0, 0, 0], ["Ca", "4i", 0.0302, 0, 0.6597], ["Ca", "4i", 0.2904, 0, 0.3791], ["Ca", "4i", 0.3278, 0, 0.0346], ["Ca", "4i", 0.3732, 0, 0.7216], ["N", "4i", 0.141, 0, 0.4881], ["N", "4i", 0.1825, 0, 0.1305], ["N", "4i", 0.4692, 0, 0.1885]], "relaxed_in": "r²SCAN", "before_relaxation": {"source": "a calculated one from the Materials Project", "space_group": "C2/m", "cell": {"a": 14.944, "b": 3.784, "c": 9.318, "beta": 100.45}, "sites": [["Ca", "2a", 0, 0, 0], ["Ca", "4i", 0.0311, 0, 0.6598], ["Ca", "4i", 0.2897, 0, 0.3788], ["Ca", "4i", 0.3277, 0, 0.0345], ["Ca", "4i", 0.3737, 0, 0.7213], ["N", "4i", 0.141, 0, 0.4878], ["N", "4i", 0.1826, 0, 0.1307], ["N", "4i", 0.469, 0, 0.188]]}}, "notes_on_the_results": {"notes": ["Through its 4 to 6 N, each Ca shares edges with 4 to 12 Ca, and corners with 8 to 14 Ca (Ca–N–Ca 83 to 168°).", "The crystal lies 39 meV per atom above another structure of this formula, one from the Materials Project in space group Ia-3. That structure has a formation energy of −0.953 eV per atom and 18.5 Å³ per atom, and is listed with 40 atoms in its primitive cell. On its own mesh of k-points, that structure's gap is 1.6 eV in r²SCAN. The Materials Project or the COD lists a sample in that space group.", "The relaxed crystal is itself among the listed phases, one from the Materials Project, and the Materials Project or the COD lists a sample in its space group.", "No moments survive from a start with parallel spins.", "The band gap is indirect, from the zone-boundary point k = (1, 0, 0) to Γ. The least direct gap lies at Γ. Here k is in the reciprocal axes of the conventional cell."]}, "run_times": {"relaxation_and_ground_state": ["r²SCAN single point (15 atoms, 36 k-points, spin-polarised): 12 s on 4 vCPUs (AMD EPYC).", "r²SCAN single point (15 atoms, 150 k-points): 9 s on 16 vCPUs (Intel Xeon).", "r²SCAN relaxation (15 atoms, 36 k-points, 5 steps): 6 s on 16 vCPUs (Intel Xeon).", "r²SCAN single point with band energies (15 atoms, 36 k-points, bands at 89 k-points): 7 s on 16 vCPUs (AMD EPYC).", "r²SCAN single point with band energies (15 atoms, 36 k-points, bands at 10 k-points): 9 s on 4 vCPUs (AMD EPYC).", "Together these used 7.3 vCPU-minutes."]}}